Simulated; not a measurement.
{"formula": "La5Zn2Sn", "space_group": "I4/mcm", "property": "electron–phonon coupling and superconductivity", "method": {"name": "An attempt at harmonic phonons and their coupling to the electrons by linear response in r²SCAN, without spin–orbit coupling", "program": "dft", "known_error": "In our tests, several metals that have been made had an imaginary phonon in PBEsol, and of the 48 that didn't, three had one in r²SCAN."}, "notes": ["The run wasn't on the structure given, but on the one to which it relaxes again in r²SCAN without moments.", "The remaining notes are on the crystal's structure and ground state.", "r²SCAN can give a metal moments that are too large, or that the real one lacks, and can choose the wrong order."], "caution": "The crystal's structure or ground state is in some doubt; see the notes after the results.", "values": {"electron_phonon_coupling_lambda": null, "superconducting_temperature_K": null}, "structure": {"cell": {"a": 8.634, "c": 13.303}, "sites": [["La", "4c", 0, 0, 0], ["La", "16l", 0.1572, 0.6572, 0.3548], ["Zn", "8h", 0.1377, 0.6377, 0], ["Sn", "4a", 0, 0, 0.25]], "relaxed_in": "r²SCAN", "starting_structure": "a measured one from the Crystallography Open Database"}, "ground_state": {"method": "r²SCAN", "program": "dft", "energy_above_hull_meV_per_atom": 11, "magnetic_order": "ferromagnetic"}, "notes_on_the_results": {"notes": ["No value is given. The ground state has moments, which a run in PBEsol didn't keep, and this calculation is of the crystal without them.", "In r²SCAN it has an imaginary harmonic phonon, of 1.9i meV at q = (0, 0, 1) in the reciprocal axes of the cell that is given, which is small enough to be an error of the meshes or the functional. In that phonon, La has 76% of the atoms' mean square displacement and Sn 24%. That displacement is 91% along c. Of the mean square motion between La and its nearest neighbours (Sn and Zn), 8% is along the bonds and the rest across them. There were 2 runs, in which the phonons' mesh, the k-points and the Fermi surface's mesh stood for supercells of the following widths. At 12, 37 and 98 Å, a calculated phonon was imaginary, at 2.0i meV. At 12, 49 and 98 Å, a calculated phonon was imaginary, at 1.9i meV.", "The remaining notes are on the crystal's structure and ground state.", "Its cell's c ends 7% shorter than in the measured structure from which it began, which is beyond the usual error."]}, "run_times": {"this_property": ["r²SCAN single point (16 atoms, 3×3×3 k-mesh): 16 s on 4 vCPUs (Intel Xeon).", "r²SCAN single point (16 atoms, 200 k-points): 20 s on 16 vCPUs (Intel Xeon).", "r²SCAN relaxation (16 atoms, 75 k-points, 4 steps): 7 s on 16 vCPUs (AMD EPYC).", "r²SCAN DFPT electron–phonon coupling with its ground state, Boltzmann resistivity and Eliashberg equations, completed despite an imaginary phonon, 2 runs (16 atoms, 4-point q-mesh, 2,048-point fine k- and q-mesh): 58 min (108 k-points) and 84 min (256 k-points) on 60 vCPUs (Intel Xeon).", "Together these used 143 vCPU-hours."]}}